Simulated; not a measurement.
{"formula": "Sr2AgMoO6", "space_group": "P2_1/c", "property": "altermagnetism and spin splitting", "method": {"name": "r²SCAN", "program": "dft", "known_error": "Its classing of a given order agreed with a second analysis for all 137 antiferromagnets in our tests, so it is as sure as the calculated order and structure."}, "notes": ["These values belong to the calculated collinear order, which may well not be the real one, and another order would have others.", "In the calculated order, spins are opposed in half of the Ag–Ag pairs at 5.71 Å and in all at 5.78 Å. The real crystal's pattern can be another.", "The remaining notes are on the crystal's structure and ground state.", "r²SCAN can choose the wrong magnetic order, or give one to a crystal that really has none."], "caution": "The crystal's structure or ground state is in some doubt; see the notes after the results.", "structure": {"cell": {"a": 5.785, "b": 5.99, "c": 9.704, "beta": 126.38}, "sites": [["Ag", "2a", 0, 0, 0], ["Sr", "4e", 0.2399, 0.0531, 0.749], ["Mo", "2d", 0.5, 0, 0.5], ["O", "4e", 0.1905, 0.1763, 0.4604], ["O", "4e", 0.2792, 0.7359, 0.4515], ["O", "4e", 0.3463, 0.0309, 0.2606]], "relaxed_in": "r²SCAN", "starting_structure": "a calculated one from the Alexandria database"}, "values": {"is_altermagnet": false, "largest_spin_moment_within_a_sphere_μB": 0.36, "best_other_order_less_best_altermagnet_meV_per_magnetic_atom": -22}, "ground_state": {"method": "r²SCAN", "program": "dft", "energy_above_hull_meV_per_atom": 90, "magnetic_order": "antiferromagnetic"}, "notes_on_the_results": {"notes": ["It isn't an altermagnet, since a translation takes one spin's atoms to the other's, which makes the two spins' bands the same at every k-point. Of the orders that were searched, the best altermagnet lies 22 meV per Ag higher. That compares the best order of each sort on the structure and k-points of the search's rougher runs, and so leaves out what each gains by relaxing.", "The remaining notes are on the crystal's structure and ground state.", "Without a U, the gap in r²SCAN of a compound with moments on an open d shell can be several times too narrow."]}}